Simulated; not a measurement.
{"formula": "SrRh2", "space_group": "Fd-3m", "property": "surface energy and work function", "of": {"face": "(1 1 0)", "terminations": ["SrRh, with Rh at 1.36 Å beneath it as cut", "Rh, with SrRh at 1.36 Å beneath it as cut"]}, "method": {"name": "r²SCAN on a slab", "program": "dft", "known_error": "In our r²SCAN tests on four faces of Fe and Ni, work functions were 0.25 to 1.0 eV too low, and Fe's mean surface energy matched measurement; other magnets' are untested."}, "notes": ["The slab was started in the crystal's magnetic order, and no other was tried at the face.", "The surface stress is rough: in our test on one face of a metal, it went from 0.8 to 1.9 N/m with the mesh and the thickness.", "The cut breaks 33.4 Sr–Rh (3.19 Å), 14.3 Rh–Rh (2.72 Å) and 4.8 Sr–Sr (3.33 Å) bonds per nm², for the two new faces together.", "The slab's two sides differ, so its energy and stress are their means, and any pair of numbers is in the order of the terminations.", "The slab is bare and stoichiometric. A learned potential (PET-OMat) chose its cut and starting positions, from which r²SCAN relaxed it, with its middle held. A reconstruction may have been missed, and no other thickness was tried."], "caution": "The crystal's structure or ground state is in some doubt; see the notes after the results.", "values": {"mean_surface_energy_J_per_m2": 1.5, "work_function_eV": [2.88, 3.68], "mean_tensile_surface_stress_averaged_over_directions_N_per_m": 0.9, "outer_atoms_move_out_from_slab_middle_A": [{"Sr": 0.08, "Rh": -0.17}, {"Rh": -0.17}]}, "structure": {"origin_choice": 2, "cell": {"a": 7.694}, "sites": [["Sr", "8a", 0.125, 0.125, 0.125], ["Rh", "16d", 0.5, 0.5, 0.5]], "relaxed_in": "r²SCAN", "starting_structure": "a measured one from the Crystallography Open Database", "slab": {"atoms": 24, "thickness_A": 10.9, "surface_cell": {"a": 5.44, "b": 7.69, "gamma": 90.0}}}, "ground_state": {"method": "r²SCAN", "program": "dft", "energy_above_hull_meV_per_atom": 0, "magnetic_order": "ferromagnetic"}, "notes_on_the_results": {"notes": ["Another cut of this face gives 1.42 J/m².", "The remaining notes are on the crystal's structure and ground state.", "DFT often gives a metal weak moments that the real one lacks, so this one's may not be real."]}, "run_times": {"this_property": ["The learned potential PET-OMat, first guess at the structure, which DFT may not use (6 atoms): 10 s on 4 vCPUs (AMD EPYC).", "The learned potential PET-OMat, screening and relaxations of candidate slabs, 3 runs (at most 96 atoms): from 27 s (1 face) to 2.8 min (7 faces) on 16 vCPUs (AMD EPYC), summing to 3.9 min.", "r²SCAN relaxation in a fixed cell, 10 runs (spin-polarised, cell with vacuum): from 60 s (18 atoms, 49 k-points, 4 steps) to 4.8 min (36 atoms, 25 k-points, 7 steps) on 16 vCPUs (Intel Xeon), summing to 30 min.", "r²SCAN single point, 10 runs (spin-polarised): from 41 s (18 atoms, 100 k-points, cell with vacuum) to 5.2 min (24 atoms, 80 k-points, cell with vacuum) on 16 vCPUs, summing to 29 min.", "r²SCAN single point, 3 runs (6 atoms, spin-polarised): from 2.0 min (1,500 k-points) to 2.6 min (1,920 k-points) on 4 vCPUs (Intel Xeon), summing to 6.8 min.", "Together these used 17 vCPU-hours.", "These runs were for 7 cuts of its faces together."]}}